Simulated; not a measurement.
{"formula": "Zr2Fe", "space_group": "I4/mcm", "property": "phonon-limited electrical resistivity", "method": {"name": "An attempt at harmonic phonons and their coupling to each spin's electrons by linear response in PBEsol, without spin–orbit coupling", "program": "dft", "known_error": "It leaves out magnons and disorder of the spins, and in our tests it gave 0.24 to 0.79 times the measured resistivities of seven magnets that are ordered at 300 K, and Fe's current a polarisation of 21%, against 77% measured in a film (arXiv:2412.20531)."}, "notes": ["It's in PBEsol since we don't run r²SCAN's linear response on magnets.", "The remaining notes are on the crystal's structure and ground state.", "r²SCAN puts the magnetic metals Cr, Fe and Co too low in energy beside many of their compounds, so one that has been made can seem unstable, most of all where that element is among its competing phases.", "r²SCAN can give a metal moments that are too large, or that the real one lacks, and can choose the wrong order."], "caution": "The crystal's structure or ground state is in some doubt; see the notes after the results.", "structure": {"cell": {"a": 6.626, "c": 5.197}, "sites": [["Zr", "8h", 0.1642, 0.6642, 0], ["Fe", "4a", 0, 0, 0.25]], "relaxed_in": "r²SCAN", "starting_structure": "a measured one from the Crystallography Open Database"}, "values": {"resistivity_300K_microohm_cm": null}, "ground_state": {"method": "r²SCAN", "program": "dft", "energy_above_hull_meV_per_atom": 112, "magnetic_order": "ferromagnetic"}, "notes_on_the_results": {"notes": ["No value is given. PBEsol loses its moments, so the response would be of another state than the ground state's. Either state may be the real one.", "The remaining notes are on the crystal's structure and ground state.", "Its cell's c ends 7% shorter than in the measured structure from which it began, which is beyond the usual error."]}, "run_times": {"this_property": ["PBEsol single point, 3 runs (6 atoms): from 5 s (96 k-points, spin-polarised) to 14 s (768 k-points, spin-polarised) on 4 vCPUs, summing to 27 s.", "PBEsol relaxation, 2 runs (6 atoms, 7×7×7 k-mesh): 8 s (2 steps) and 20 s (spin-polarised, 8 steps) on 4 vCPUs.", "Together these used 3.7 vCPU-minutes."]}}